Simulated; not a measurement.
{"formula": "Tl4YAc3Te8", "space_group": "R-3m", "property": "relaxed structure and formation energy", "method": {"name": "r²SCAN+rVV10", "program": "our DFT code", "known_error": "On compounds with a large volume per atom in our tests, it missed measured formation enthalpies by 0.06 eV per atom and volumes by 1.7% on average."}, "notes": ["A learned potential took the relaxation's first steps, and DFT finished it. No distortion of lower symmetry was looked for, except any that an order of spins or orbitals brings, so the crystal may be unstable against one.", "The values with spin–orbit coupling rest on a further run, with no atom moved. All the others leave it out. In our tests on six compounds, our DFT code and VASP differed by 0.01 eV per atom on average in the coupling's effect on the formation energy.", "The hull is built from a list of measured and predicted phases of these elements, in the same method. Most of those were relaxed by a learned potential and then loosely by DFT, which in a few left the potential's cell as it was.", "In our tests the cohesive energies of 22 transition metals missed by 0.4 eV per atom on average, and a compound carries its elements' errors in proportion.", "Without spin–orbit coupling, which lowers free atoms of Tl, Pb, Bi and Po, the cohesive energy is too high.", "A label such as Tl1 counts that element's sites, in the structure's order.", "The formation energy is relative to hcp Tl, hcp Y (ferromagnetic in r²SCAN+rVV10, unlike the real metal; the moments lower that metal by about 40 meV per Y atom), fcc Ac and trigonal Te.", "Our list of phases has no other structure of this formula, so none was compared.", "Actinium has no stable isotope, so this crystal is radioactive.", "Without spin–orbit coupling, a narrow gap in r²SCAN+rVV10 of a compound of Sb, Te, Hg or Tl can be too wide as well as too narrow."], "caution": "Some of these results are doubtful; see the notes after them.", "structure": {"cell": {"a": 9.383, "c": 24.142}, "sites": [["Tl", "3a", 0, 0, 0], ["Tl", "9e", 0.5, 0, 0], ["Y", "3b", 0, 0, 0.5], ["Ac", "9d", 0.5, 0, 0.5], ["Te", "6c", 0, 0, 0.2451], ["Te", "18h", 0.1582, 0.8418, 0.5751]], "relaxed_in": "r²SCAN+rVV10", "before_relaxation": {"source": "a calculated one from the Alexandria database", "space_group": "R-3m", "cell": {"a": 9.452, "c": 24.503}, "sites": [["Tl", "3a", 0, 0, 0], ["Tl", "9e", 0.5, 0, 0], ["Y", "3b", 0, 0, 0.5], ["Ac", "9d", 0.5, 0, 0.5], ["Te", "6c", 0, 0, 0.2438], ["Te", "18h", 0.1583, 0.8417, 0.574]]}}, "values": {"formation_energy_eV_per_atom": -1.294, "energy_above_hull_meV_per_atom": 30, "cohesive_energy_eV_per_atom": 4.13, "band_gap_eV": 1.17, "density_g_per_cm3": 7.06, "volume_Å3_per_atom": 38.35, "magnetic_order": "none", "formation_energy_with_spin_orbit_eV_per_atom": -1.255, "band_gap_with_spin_orbit_eV": 1.07, "dimensions_of_bonding": 3, "is_polar": false, "nearest_neighbours_Å": {"Y–Te": 3.15, "Ac–Te": 3.3, "Tl–Te": 3.44}, "neighbours": {"Tl1": "6 Te at 3.60 Å [TlTe₆ octahedron, angles 86 to 94°]", "Tl2": "6 Te (4 at 3.44 and 2 at 3.45 Å) [TlTe₆ octahedron, angles 81 to 99°]", "Y": "6 Te at 3.15 Å [YTe₆ octahedron]", "Ac": "6 Te (2 at 3.30 and 4 at 3.32 Å) [AcTe₆ octahedron, angles 84 to 96°]", "Te1": "3 Ac at 3.30 Å and 3 Tl at 3.45 Å", "Te2": "1 Y at 3.15 Å, 2 Ac at 3.32 Å and 3 Tl (2 at 3.44 and 1 at 3.60 Å)"}, "lowest_mixture_of_other_formulas": [{"formula": "TlAc5Te8", "space_group": "I-4", "share_of_atoms": 0.525, "formation_energy_eV_per_atom": -1.781, "structure_is_by_analogy": true}, {"formula": "Tl9YTe6", "space_group": "I4/m", "share_of_atoms": 0.3, "formation_energy_eV_per_atom": -0.573, "structure_is_by_analogy": true}, {"formula": "TlYTe2", "space_group": "R-3m", "share_of_atoms": 0.175, "formation_energy_eV_per_atom": -1.244, "structure_is_from": "the Materials Project"}], "energy_above_that_mixture_meV_per_atom": 30}, "notes_on_the_results": {"notes": ["Through its 6 Te, Tl1 shares edges with 6 Tl and 6 Ac, and corners with 6 Y. Through its 6 Te, Tl2 shares edges with 6 Tl, 2 Y and 4 Ac, and corners with 6 Ac. Through its 6 Te, Y shares edges with 6 Tl and 6 Ac, and corners with 6 Tl. Through its 6 Te, Ac shares edges with 6 Tl, 2 Y and 4 Ac, and corners with 6 Tl.", "No moments survive from a start with parallel spins.", "Whether the band gap is direct is left open, since the calculated cell is nearly 4 copies of a smaller one, whose bands it folds together."]}, "run_times": {"relaxation_and_ground_state": ["The learned potential PET-MAD, first guess at the structure, which DFT may not use (16 atoms): 13 s on 4 vCPUs (AMD EPYC).", "Our DFT code, r²SCAN+rVV10 single point, 2 runs (16 atoms, 16 k-points): 43 s and 2.2 min (spin-polarised) on 4 vCPUs (Intel Xeon).", "Our DFT code, r²SCAN+rVV10 relaxation, 2 runs (16 atoms): 41 s (4×4×4 k-mesh, 3 steps) and 66 s (16 k-points, 8 steps) on 16 vCPUs.", "Our DFT code, r²SCAN+rVV10 single point with band energies (16 atoms, 16 k-points, bands at 26 k-points): 35 s on 16 vCPUs (Intel Xeon).", "Our DFT code, r²SCAN+rVV10 single point with band energies (16 atoms, 16 k-points, bands at 6 k-points): 53 s on 4 vCPUs (Intel Xeon).", "Our DFT code, r²SCAN+rVV10+SOC single point with band energies (16 atoms, 16 k-points, bands at 9 k-points): 1.9 min on 16 vCPUs (Intel Xeon).", "Together these used 84 vCPU-minutes."]}}